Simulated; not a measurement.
{"formula": "Ba3Zn2", "space_group": "P4/mmm", "property": "Bader charges", "method": {"name": "r²SCAN, with Bader's analysis of the density", "program": "our DFT code", "known_error": "In our tests on over 100 crystals, our DFT code's and VASP's mean charges of an element differed by 0.01 e in the median, and by about 0.3 e at most, in perchlorates, where our DFT code's match a calculation with all the electrons."}, "notes": ["Sites are numbered by element in the order of the structure's list, and are given only where an element's atoms differ by 0.05 e or more.", "A Bader charge is not an oxidation state: in a salt it's usually smaller, and in an alloy it also counts how the atoms share the space.", "Our own script averages the atoms' charges, and gives any maximum of the density on a bond between two like atoms of a non-metal or metalloid to those atoms.", "Electrons between the atoms, as in an electride, count as an atom's unless the density has a maximum there."], "caution": "The crystal's structure or ground state is in some doubt; see the notes after the results.", "values": {"mean_charges_e": {"Ba": 0.77, "Zn": -1.15}, "charges_of_unlike_sites_e": {"Ba1": 1.04, "Ba2": -0.09, "Ba3": 1.06, "Ba4": 0.77, "Zn1": -1.05, "Zn2": -1.25}, "mean_basin_volumes_Å3": {"Ba": 40.5, "Zn": 38.9}}, "structure": {"cell": {"a": 4.117, "c": 23.521}, "sites": [["Ba", "1a", 0, 0, 0], ["Ba", "1d", 0.5, 0.5, 0.5], ["Ba", "2g", 0, 0, 0.1736], ["Ba", "2g", 0, 0, 0.3421], ["Zn", "2h", 0.5, 0.5, 0.0853], ["Zn", "2h", 0.5, 0.5, 0.2613]], "relaxed_in": "r²SCAN", "starting_structure": "a calculated one from the Alexandria database"}, "ground_state": {"method": "r²SCAN", "program": "our DFT code", "energy_above_hull_meV_per_atom": 36, "magnetic_order": "ferromagnetic", "kind_of_order_is_decided_in_this_method": false}, "notes_on_the_results": {"notes": ["The remaining notes are on the crystal's structure and ground state.", "The magnetic order is undecided, since a rougher run with opposed spins, which are slight within the atomic spheres, ended near or below parallel spins and wasn't followed up. DFT often gives a metal weak moments that the real one lacks, so this one's may not be real."]}, "run_times": {"this_property": ["Our DFT code, r²SCAN single point with Bader charges, 2 runs (10 atoms, 288 k-points, spin-polarised): 52 to 70 s each on 16 vCPUs (AMD EPYC)."]}}